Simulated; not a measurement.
{"material": "YSi on AlAs(110)", "family": "semiconductors under one contact", "design": {"semiconductor": "AlAs", "face": "(110)", "contact": "YSi"}, "name": "YSi on AlAs(110)", "semiconductor": "AlAs", "semiconductor_face": "(110)", "contact": "YSi", "contact_structure": "CrB type", "contact_space_group": "Cmcm", "spin": "none, so any magnetic order is left out", "terminating_element": null, "segregated_element": null, "method": "Periodic cells of alternating semiconductor and contact, each with two interfaces and its own orientation of the contact, which takes the strain. The learned potential PET-MAD chose each cell's endings and arrangement. Our DFT code then relaxed all but the semiconductor's middle in r²SCAN (PAW, 480 eV). A barrier joins r²SCAN's Fermi level to the bulk's HSE06 band edges through the electrostatic potential in that middle, with spin–orbit coupling in the valence edge. It and the interface energy are means of the cell's two interfaces. The interface energy is against the bulk semiconductor and the strained contact, whose strain energy is the learned potential's, at the chemical potentials given, which are in the middle of any range that is left free, and against the pure element for any added atoms. That with no reservoir has each cell at the potentials that favour it least, of those that the two crystals allow. A relaxation has settled once its forces are under 0.12 eV/Å and the next step promises under 0.03 eV, or once they are under 0.35 eV/Å and two steps have gained under 0.03 eV.", "check_against_measurements": {"summary": "The calculated electron barriers were compared with 84 published values, for cleanly laid metals and a few silicides on 16 semiconductors, and their difference between two semiconductors under one contact was 0.42 eV off (root mean square), or 0.38 eV without two partly finished cases. Diamond, SiC, GaN and ZnO were then set aside, as their barriers had been 0.6 to 1.2 eV off in separate checks of changing the contact, and on the other eleven it was 0.30 eV off, against 0.58 eV for predicting none, with barriers that were 0.16 eV too low on average, and nearly 0.4 eV on ZnS, ZnTe and CdTe. The difference between two contacts on one III–V crystal was worse than predicting none, and so was that between two nitrides or other such compounds on Si or Ge. On Ge, counting a later comparison, six of the seven contacts that were calculated under 0.35 eV measure 0.49 to 0.60. The ordered alloys, InAs, GaSb, AlSb, AlP, BP, BAs, BeTe, CdSe, the polar faces of CdS, compound contacts on any of these but Si and Ge, hole barriers, interface energies and the effect of changing the face are unchecked.", "properties": {"electron barrier": {"bar": "missed, with an error in a change of 0.42 eV, against a bar of 0.40 and 1.50 for predicting no change, once two partly finished cases are counted", "least_change_taken_as_resolved": "0.45 eV"}}, "failed": {"a barrier's change between two contacts on one III–V crystal": "an error in a change of 0.22 eV, against a bar of 0.40 and 0.17 for predicting no change", "a barrier's change between two nitrides or other such compounds on Si or Ge": "an error in a change of 0.36 eV, against a bar of 0.40 and 0.26 for predicting no change"}}, "notes": ["arsenic's chemical potential is against its layers as r²SCAN relaxed them, which lie much further apart than in grey arsenic", "every interface is clean and at 0 K; the search lets the outer 3 to 4 Å of each crystal mix, which for a reactive metal can take up most or all of the contact, as that may be only 11 Å thick", "the search is short and can miss the lowest arrangement, and the barriers have no image lowering or band bending", "the k-mesh is shifted to leave out the zone's centre, so states at a band's very edge aren't sampled; a negative barrier means that the Fermi level lies in the band, and its size is rough", "VASP supplied the band edges' small steps from the k-mesh to the true extrema, and the spin–orbit shift"], "caution": "Some of these results are doubtful; see the notes after them.", "electron_barrier_eV": 0.59, "hole_barrier_eV": 1.41, "hse06_band_gap_eV": 1.99, "interface_energy_J_per_m2": -0.39, "interface_energy_with_no_reservoir_J_per_m2": 0.86, "values_are": "means over the cells", "cells_without_a_result": 0, "barrier_standard_error_eV": 0.1, "barrier_standard_error_is": "from the 0.14 eV by which such a contact's cells usually scatter", "chemical_potentials_against_the_elements_eV": {"Al": -0.63, "As": -0.63, "Y": -0.92, "Si": -0.92}, "cells": [{"contact_face": "(110)", "contact_strains_percent": [4.5, -0.4], "area_angstrom2": 45.6, "formula": "Al23As26Si12Y17", "electron_barrier_eV": 0.52, "hole_barrier_eV": 1.47, "interface_energy_J_per_m2": -0.36, "rough_electron_barriers_at_the_semiconductors_upper_and_lower_faces_from_the_field_in_its_middle_eV": [0.36, 0.68], "depth_of_the_deepest_atom_whose_bonding_differs_from_the_bulks_angstrom": 4.0, "k_mesh": [4, 4, 1], "largest_force_eV_per_angstrom": 0.073, "relaxation_settled": true, "thickest_mixed_layer_angstrom": 2.0, "contact_atoms": 29, "contact_atoms_over_3.6_angstrom_from_the_semiconductors": 20, "structure_from_the_learned_potential": {"lattice_angstrom": [[4.014, 5.676, 0.0], [-4.014, 5.676, 0.0], [1.972, 2.169, 38.631]], "species": ["Si", "Si", "Si", "Si", "Y", "Y", "Y", "Y", "As", "As", "Al", "As", "As", "Al", "Al", "Al", "Al", "As", "As", "Al", "As", "Al", "As", "Al", "As", "Al", "As", "Al", "As", "Al", "As", "Al", "As", "Al", "As", "Al", "As", "Al", "As", "Al", "As", "Al", "As", "Al", "As", "Al", "As", "As", "As", "Al", "Al", "Al", "Y", "As", "As", "Al", "As", "As", "Y", "Y", "Y", "Y", "Si", "Si", "Si", "Si", "Y", "Y", "Y", "Y", "Si", "Si", "Si", "Si", "Y", "Y", "Y", "Y"], "cartesian_positions_angstrom": [[-0.007, 2.89, -15.702], [0.005, 8.566, -15.702], [-2.007, 7.119, -15.021], [2.009, 7.144, -15.009], [2.008, 4.364, -14.163], [-2.007, 4.351, -14.124], [0.02, 1.591, -12.764], [-0.025, 7.267, -12.766], [-0.021, 4.419, -12.117], [0.025, 10.096, -12.113], [2.009, 3.596, -11.021], [2.013, 7.276, -10.271], [-2.002, 6.964, -10.146], [-0.254, 11.245, -9.946], [0.272, 5.566, -9.95], [-2.005, 8.455, -8.088], [2.01, 8.476, -8.097], [0.008, 9.878, -7.967], [-0.001, 4.204, -7.969], [0.0, 0.0, -6.021], [-2.007, 7.095, -6.021], [0.0, 5.676, -6.021], [2.007, 7.095, -6.021], [2.007, 2.838, -4.014], [0.0, 9.934, -4.014], [2.007, 8.514, -4.014], [0.0, 4.257, -4.014], [0.0, 0.0, -2.007], [-2.007, 7.095, -2.007], [0.0, 5.676, -2.007], [2.007, 7.095, -2.007], [-2.007, 8.514, 0.0], [0.0, 9.934, 0.0], [-2.007, 2.838, 0.0], [0.0, 4.257, 0.0], [0.0, 0.0, 2.007], [-2.007, 7.095, 2.007], [0.0, 5.676, 2.007], [2.007, 7.095, 2.007], [2.007, 2.838, 4.014], [0.0, 9.934, 4.014], [-2.007, 2.838, 4.014], [0.0, 4.257, 4.014], [0.0, 0.0, 6.021], [-2.007, 7.095, 6.021], [0.0, 5.676, 6.021], [2.007, 7.095, 6.021], [-0.002, 10.008, 8.057], [-0.014, 4.308, 8.106], [2.007, 8.464, 8.001], [-2.038, 8.497, 8.044], [3.642, 6.048, 9.887], [-1.814, 4.622, 10.402], [1.726, 7.413, 10.246], [-2.207, 7.445, 10.293], [1.55, 4.376, 10.409], [-0.152, 10.377, 12.029], [0.065, 4.69, 12.327], [-0.069, 7.539, 12.658], [-0.051, 1.876, 12.78], [-2.091, 4.771, 14.154], [2.041, 4.772, 14.222], [1.921, 7.665, 14.992], [-2.009, 7.649, 15.002], [-0.048, 6.224, 15.726], [-0.013, 0.588, 15.734], [-0.046, 3.414, 16.812], [-0.028, 9.095, 16.831], [1.967, 6.336, 17.907], [-2.036, 6.339, 17.919], [1.965, 3.543, 19.029], [-2.039, 3.541, 19.034], [-0.032, 7.758, 19.612], [-0.036, 2.081, 19.61], [-0.034, 4.961, 20.735], [-0.037, 10.636, 20.734], [1.969, 7.881, 21.824], [-2.039, 7.881, 21.823]]}, "structure_relaxed_in_r2scan": {"lattice_angstrom": [[4.014, 5.676, 0.0], [-4.014, 5.676, 0.0], [1.981, 2.268, 38.545]], "species": ["Si", "Si", "Si", "Si", "Y", "Y", "Y", "Y", "As", "As", "Al", "As", "As", "Al", "Al", "Al", "Al", "As", "As", "Al", "As", "Al", "As", "Al", "As", "Al", "As", "Al", "As", "Al", "As", "Al", "As", "Al", "As", "Al", "As", "Al", "As", "Al", "As", "Al", "As", "Al", "As", "Al", "As", "As", "As", "Al", "Al", "Al", "Y", "As", "As", "Al", "As", "As", "Y", "Y", "Y", "Y", "Si", "Si", "Si", "Si", "Y", "Y", "Y", "Y", "Si", "Si", "Si", "Si", "Y", "Y", "Y", "Y"], "cartesian_positions_angstrom": [[0.006, 2.866, -15.642], [-0.006, 8.543, -15.642], [-2.007, 7.102, -14.98], [2.008, 7.129, -14.978], [2.007, 4.359, -14.11], [-2.007, 4.331, -14.129], [0.02, 1.583, -12.738], [-0.02, 7.26, -12.738], [-0.06, 4.405, -12.044], [0.061, 10.081, -12.043], [2.007, 3.58, -11.058], [2.006, 7.244, -10.252], [-2.007, 6.996, -10.129], [-0.215, 11.269, -9.941], [0.216, 5.592, -9.941], [-2.007, 8.484, -8.091], [2.007, 8.47, -8.105], [0.011, 9.888, -7.968], [-0.011, 4.211, -7.968], [0.0, 0.0, -6.021], [-2.007, 7.095, -6.021], [0.0, 5.676, -6.021], [2.007, 7.095, -6.021], [2.007, 2.838, -4.014], [0.0, 9.934, -4.014], [2.007, 8.514, -4.014], [0.0, 4.257, -4.014], [0.0, 0.0, -2.007], [-2.007, 7.095, -2.007], [0.0, 5.676, -2.007], [2.007, 7.095, -2.007], [-2.007, 8.514, 0.0], [0.0, 9.934, 0.0], [-2.007, 2.838, 0.0], [0.0, 4.257, 0.0], [0.0, 0.0, 2.007], [-2.007, 7.095, 2.007], [0.0, 5.676, 2.007], [2.007, 7.095, 2.007], [2.007, 2.838, 4.014], [0.0, 9.934, 4.014], [-2.007, 2.838, 4.014], [0.0, 4.257, 4.014], [0.0, 0.0, 6.021], [-2.007, 7.095, 6.021], [0.0, 5.676, 6.021], [2.007, 7.095, 6.021], [0.057, 9.993, 8.022], [-0.019, 4.222, 8.022], [2.028, 8.41, 8.052], [-1.943, 8.484, 8.06], [3.159, 5.645, 9.968], [-1.923, 4.81, 10.307], [1.881, 7.624, 10.376], [-2.104, 7.552, 10.348], [1.189, 4.2, 10.293], [-0.066, 10.417, 12.107], [0.003, 4.776, 12.269], [-0.049, 7.593, 12.624], [-0.046, 1.903, 12.642], [-2.068, 4.8, 14.158], [2.014, 4.797, 14.18], [1.96, 7.685, 14.97], [-2.03, 7.69, 14.975], [-0.037, 6.257, 15.684], [-0.016, 0.61, 15.685], [-0.033, 3.453, 16.794], [-0.026, 9.121, 16.791], [1.977, 6.401, 17.875], [-2.031, 6.402, 17.884], [1.977, 3.61, 18.987], [-2.034, 3.606, 18.992], [-0.023, 7.803, 19.581], [-0.027, 2.13, 19.584], [-0.027, 5.01, 20.695], [-0.027, 10.683, 20.692], [1.98, 7.964, 21.781], [-2.032, 7.964, 21.78]]}}, {"contact_face": "(010)", "contact_strains_percent": [-1.4, -6.4], "area_angstrom2": 91.1, "formula": "Al46As53Si24Y36", "electron_barrier_eV": 0.66, "hole_barrier_eV": 1.34, "interface_energy_J_per_m2": -0.41, "rough_electron_barriers_at_the_semiconductors_upper_and_lower_faces_from_the_field_in_its_middle_eV": [0.71, 0.61], "k_mesh": [4, 2, 1], "largest_force_eV_per_angstrom": 0.107, "relaxation_settled": true, "thickest_mixed_layer_angstrom": 0.9, "contact_atoms": 60, "contact_atoms_over_3.6_angstrom_from_the_semiconductors": 39, "structure_from_the_learned_potential": {"lattice_angstrom": [[8.028, 0.0, 0.0], [0.0, 11.353, 0.0], [-2.033, 1.176, 39.496]], "species": ["Si", "Si", "Si", "Si", "Si", "Si", "Y", "Y", "Y", "Y", "Y", "Y", "Y", "Y", "Y", "Y", "Y", "Y", "As", "As", "As", "As", "As", "As", "Al", "Al", "As", "As", "Al", "Al", "Al", "Al", "Al", "Al", "As", "As", "As", "As", "Al", "As", "Al", "As", "Al", "As", "Al", "As", "Al", "As", "Al", "As", "Al", "As", "Al", "As", "Al", "As", "Al", "As", "Al", "As", "Al", "As", "Al", "As", "Al", "As", "Al", "As", "Al", "As", "Al", "As", "Al", "As", "Al", "As", "Al", "As", "Al", "As", "Al", "As", "Al", "As", "Al", "As", "Al", "As", "Al", "As", "Al", "As", "Al", "As", "As", "As", "Al", "As", "As", "Al", "Al", "Al", "Al", "Al", "As", "Al", "As", "As", "Al", "As", "Al", "Al", "Y", "As", "Y", "As", "Y", "Y", "As", "Y", "As", "As", "Y", "Y", "Y", "Y", "Y", "Y", "Y", "Si", "Si", "Si", "Si", "Si", "Si", "Si", "Si", "Si", "Si", "Si", "Si", "Y", "Y", "Y", "Y", "Y", "Y", "Y", "Y", "Y", "Y", "Y", "Y", "Si", "Si", "Si", "Si", "Si", "Si"], "cartesian_positions_angstrom": [[6.03, 5.642, -15.881], [2.018, 5.643, -15.881], [6.029, 9.432, -15.878], [2.017, 9.432, -15.877], [2.018, 1.865, -15.835], [6.03, 1.865, -15.834], [4.024, 7.544, -15.164], [0.01, 7.544, -15.165], [4.025, 11.312, -15.153], [0.011, 11.312, -15.154], [0.01, 3.771, -15.116], [4.024, 3.771, -15.117], [6.029, 5.741, -12.834], [2.015, 5.741, -12.834], [2.017, 9.19, -12.641], [6.03, 9.19, -12.641], [2.015, 1.874, -12.582], [6.028, 1.874, -12.582], [4.021, 11.084, -12.336], [0.007, 11.084, -12.337], [0.007, 3.927, -12.154], [4.02, 3.928, -12.154], [2.01, 7.142, -10.309], [6.023, 7.142, -10.309], [4.018, 5.601, -10.136], [0.004, 5.601, -10.136], [2.014, 1.522, -9.818], [6.027, 1.522, -9.818], [4.02, 11.53, -9.844], [0.006, 11.53, -9.844], [6.023, 8.424, -8.1], [2.009, 8.424, -8.1], [2.008, 2.931, -7.926], [6.022, 2.931, -7.926], [4.017, 9.839, -8.066], [8.03, 9.839, -8.067], [8.028, 4.324, -8.039], [4.015, 4.324, -8.039], [0.0, 0.0, -6.021], [6.021, 7.095, -6.021], [0.0, 5.676, -6.021], [6.021, 1.419, -6.021], [4.014, 0.0, -6.021], [2.007, 7.095, -6.021], [4.014, 5.676, -6.021], [2.007, 1.419, -6.021], [2.007, 2.838, -4.014], [0.0, 9.934, -4.014], [2.007, 8.514, -4.014], [0.0, 4.257, -4.014], [6.021, 2.838, -4.014], [4.014, 9.934, -4.014], [6.021, 8.514, -4.014], [4.014, 4.257, -4.014], [4.014, 5.676, -2.007], [2.007, 1.419, -2.007], [4.014, 0.0, -2.007], [2.007, 7.095, -2.007], [8.028, 5.676, -2.007], [6.021, 1.419, -2.007], [8.028, 0.0, -2.007], [6.021, 7.095, -2.007], [6.021, 8.514, 0.0], [4.014, 4.257, 0.0], [6.021, 2.838, 0.0], [4.014, 9.934, 0.0], [2.007, 8.514, 0.0], [0.0, 4.257, 0.0], [2.007, 2.838, 0.0], [0.0, 9.934, 0.0], [0.0, 0.0, 2.007], [6.021, 7.095, 2.007], [0.0, 5.676, 2.007], [6.021, 1.419, 2.007], [4.014, 0.0, 2.007], [2.007, 7.095, 2.007], [4.014, 5.676, 2.007], [2.007, 1.419, 2.007], [2.007, 2.838, 4.014], [0.0, 9.934, 4.014], [2.007, 8.514, 4.014], [0.0, 4.257, 4.014], [6.021, 2.838, 4.014], [4.014, 9.934, 4.014], [6.021, 8.514, 4.014], [4.014, 4.257, 4.014], [4.014, 5.676, 6.021], [2.007, 1.419, 6.021], [4.014, 0.0, 6.021], [2.007, 7.095, 6.021], [0.0, 5.676, 6.021], [6.021, 1.419, 6.021], [0.0, 0.0, 6.021], [6.021, 7.095, 6.021], [4.015, 4.23, 7.933], [8.031, 4.253, 8.001], [2.0, 2.868, 7.939], [8.002, 9.976, 8.143], [4.028, 9.924, 8.129], [6.038, 2.839, 8.015], [1.973, 8.527, 8.038], [6.021, 8.446, 8.095], [3.809, 5.699, 9.878], [0.058, 5.529, 10.106], [1.891, 7.194, 10.055], [8.003, 11.481, 10.164], [5.964, 6.974, 10.126], [2.094, 1.511, 10.027], [4.117, 11.412, 10.141], [6.052, 1.64, 10.179], [2.886, 3.602, 11.205], [0.259, 3.436, 11.867], [5.8, 5.003, 12.296], [0.029, 10.583, 12.577], [1.975, 8.559, 12.586], [3.998, 10.618, 12.605], [6.02, 8.612, 12.608], [6.096, 1.189, 13.063], [7.946, 6.68, 13.253], [1.98, 1.204, 13.294], [4.087, 3.039, 13.277], [4.018, 6.868, 13.324], [2.064, 4.994, 13.718], [-0.023, 10.562, 15.723], [4.012, 10.543, 15.722], [-0.074, 3.078, 15.831], [-0.066, 6.828, 16.002], [4.043, 3.06, 16.001], [4.052, 6.826, 16.047], [1.979, 1.131, 16.458], [6.018, 1.107, 16.558], [1.983, 4.936, 16.66], [1.985, 8.707, 16.683], [6.012, 8.735, 16.75], [6.014, 4.933, 16.873], [1.974, 3.014, 18.163], [6.021, 3.0, 18.264], [1.987, 6.823, 18.262], [6.012, 6.836, 18.346], [1.99, 10.633, 18.092], [6.009, 10.634, 18.176], [0.005, 4.908, 19.047], [3.981, 4.906, 19.053], [-0.0, 8.753, 19.004], [3.986, 8.754, 19.002], [0.002, 1.13, 18.945], [3.984, 1.132, 18.951], [1.991, 3.037, 21.285], [6.008, 3.035, 21.292], [1.992, 6.824, 21.294], [6.006, 6.826, 21.304], [1.993, 10.612, 21.26], [6.006, 10.613, 21.262], [-0.015, 4.931, 22.084], [3.998, 4.93, 22.084], [-0.014, 8.722, 22.048], [3.997, 8.722, 22.047], [-0.013, 1.146, 22.052], [3.997, 1.148, 22.051]]}, "structure_relaxed_in_r2scan": {"lattice_angstrom": [[8.028, 0.0, 0.0], [0.0, 11.353, 0.0], [-2.032, 1.178, 39.459]], "species": ["Si", "Si", "Si", "Si", "Si", "Si", "Y", "Y", "Y", "Y", "Y", "Y", "Y", "Y", "Y", "Y", "Y", "Y", "As", "As", "As", "As", "As", "As", "Al", "Al", "As", "As", "Al", "Al", "Al", "Al", "Al", "Al", "As", "As", "As", "As", "Al", "As", "Al", "As", "Al", "As", "Al", "As", "Al", "As", "Al", "As", "Al", "As", "Al", "As", "Al", "As", "Al", "As", "Al", "As", "Al", "As", "Al", "As", "Al", "As", "Al", "As", "Al", "As", "Al", "As", "Al", "As", "Al", "As", "Al", "As", "Al", "As", "Al", "As", "Al", "As", "Al", "As", "Al", "As", "Al", "As", "Al", "As", "Al", "As", "As", "As", "Al", "As", "As", "Al", "Al", "Al", "Al", "Al", "As", "Al", "As", "As", "Al", "As", "Al", "Al", "Y", "As", "Y", "As", "Y", "Y", "As", "Y", "As", "As", "Y", "Y", "Y", "Y", "Y", "Y", "Y", "Si", "Si", "Si", "Si", "Si", "Si", "Si", "Si", "Si", "Si", "Si", "Si", "Y", "Y", "Y", "Y", "Y", "Y", "Y", "Y", "Y", "Y", "Y", "Y", "Si", "Si", "Si", "Si", "Si", "Si"], "cartesian_positions_angstrom": [[6.025, 5.643, -15.845], [2.014, 5.642, -15.845], [6.025, 9.455, -15.878], [2.014, 9.455, -15.88], [2.014, 1.865, -15.828], [6.025, 1.864, -15.828], [4.019, 7.559, -15.184], [0.006, 7.559, -15.184], [4.019, 11.331, -15.159], [0.006, 11.331, -15.161], [0.006, 3.761, -15.123], [4.02, 3.762, -15.124], [6.025, 5.78, -12.815], [2.012, 5.778, -12.812], [2.013, 9.147, -12.598], [6.025, 9.148, -12.596], [2.012, 1.875, -12.611], [6.026, 1.874, -12.611], [4.018, 11.076, -12.335], [0.005, 11.074, -12.336], [0.004, 3.941, -12.162], [4.019, 3.941, -12.161], [2.01, 7.138, -10.258], [6.024, 7.138, -10.258], [4.017, 5.615, -10.142], [0.003, 5.615, -10.143], [2.01, 1.51, -9.821], [6.024, 1.51, -9.821], [4.017, 11.539, -9.855], [0.003, 11.538, -9.856], [6.023, 8.436, -8.088], [2.009, 8.436, -8.088], [2.009, 2.928, -7.941], [6.023, 2.928, -7.941], [4.016, 9.852, -8.062], [8.029, 9.852, -8.062], [8.03, 4.329, -8.045], [4.016, 4.329, -8.045], [0.0, 0.0, -6.021], [6.021, 7.095, -6.021], [0.0, 5.676, -6.021], [6.021, 1.419, -6.021], [4.014, 0.0, -6.021], [2.007, 7.095, -6.021], [4.014, 5.676, -6.021], [2.007, 1.419, -6.021], [2.007, 2.838, -4.014], [0.0, 9.934, -4.014], [2.007, 8.514, -4.014], [0.0, 4.257, -4.014], [6.021, 2.838, -4.014], [4.014, 9.934, -4.014], [6.021, 8.514, -4.014], [4.014, 4.257, -4.014], [4.014, 5.676, -2.007], [2.007, 1.419, -2.007], [4.014, 0.0, -2.007], [2.007, 7.095, -2.007], [8.028, 5.676, -2.007], [6.021, 1.419, -2.007], [8.028, 0.0, -2.007], [6.021, 7.095, -2.007], [6.021, 8.514, 0.0], [4.014, 4.257, 0.0], [6.021, 2.838, 0.0], [4.014, 9.934, 0.0], [2.007, 8.514, 0.0], [0.0, 4.257, 0.0], [2.007, 2.838, 0.0], [0.0, 9.934, 0.0], [0.0, 0.0, 2.007], [6.021, 7.095, 2.007], [0.0, 5.676, 2.007], [6.021, 1.419, 2.007], [4.014, 0.0, 2.007], [2.007, 7.095, 2.007], [4.014, 5.676, 2.007], [2.007, 1.419, 2.007], [2.007, 2.838, 4.014], [0.0, 9.934, 4.014], [2.007, 8.514, 4.014], [0.0, 4.257, 4.014], [6.021, 2.838, 4.014], [4.014, 9.934, 4.014], [6.021, 8.514, 4.014], [4.014, 4.257, 4.014], [4.014, 5.676, 6.021], [2.007, 1.419, 6.021], [4.014, 0.0, 6.021], [2.007, 7.095, 6.021], [0.0, 5.676, 6.021], [6.021, 1.419, 6.021], [0.0, 0.0, 6.021], [6.021, 7.095, 6.021], [4.025, 4.244, 7.952], [8.046, 4.263, 8.021], [2.016, 2.864, 7.955], [8.004, 9.971, 8.13], [4.044, 9.918, 8.112], [6.05, 2.849, 8.027], [1.979, 8.534, 8.04], [6.027, 8.443, 8.093], [3.792, 5.686, 9.939], [0.051, 5.531, 10.162], [1.884, 7.194, 10.047], [8.04, 11.492, 10.154], [5.96, 6.96, 10.116], [2.143, 1.443, 9.981], [4.172, 11.421, 10.114], [6.097, 1.614, 10.152], [2.797, 3.526, 11.196], [0.179, 3.355, 11.894], [5.831, 5.072, 12.457], [0.02, 10.638, 12.567], [1.972, 8.621, 12.539], [4.007, 10.663, 12.573], [6.007, 8.652, 12.51], [6.094, 1.222, 13.137], [7.956, 6.808, 13.252], [1.982, 1.226, 13.311], [4.085, 3.099, 13.25], [3.997, 6.944, 13.316], [2.032, 5.026, 13.64], [-0.027, 10.542, 15.716], [4.008, 10.529, 15.718], [-0.06, 3.08, 15.864], [-0.072, 6.851, 16.005], [4.016, 3.064, 15.986], [4.04, 6.846, 16.045], [1.976, 1.116, 16.448], [6.012, 1.118, 16.498], [1.97, 4.959, 16.666], [1.985, 8.711, 16.689], [6.002, 8.734, 16.77], [6.005, 4.944, 16.809], [1.972, 3.022, 18.193], [6.014, 3.027, 18.262], [1.981, 6.837, 18.283], [6.005, 6.84, 18.346], [1.991, 10.638, 18.088], [6.002, 10.64, 18.159], [-0.01, 4.916, 19.012], [3.981, 4.916, 19.017], [-0.006, 8.766, 18.982], [3.982, 8.764, 18.985], [-0.011, 1.137, 18.892], [3.987, 1.135, 18.912], [1.986, 3.047, 21.258], [6.002, 3.046, 21.275], [1.987, 6.829, 21.289], [6.003, 6.825, 21.306], [1.987, 10.624, 21.241], [6.002, 10.628, 21.235], [-0.021, 4.936, 22.054], [3.996, 4.938, 22.054], [-0.02, 8.726, 22.019], [3.996, 8.726, 22.018], [-0.018, 1.162, 21.999], [3.994, 1.162, 22.003]]}}], "notes_on_the_results": {"notes": ["in cells 1 and 2 the two interfaces together are rich in the semiconductor's anions, as the search could choose among a face's endings and add atoms; a real contact with fewer to draw on could have another barrier", "in 1 of its 2 cells the two crystals have mixed, so the interface isn't abrupt: the barrier there is that of the mixed layer found, and not of the contact's own crystal and face, and the interface energy includes the heat of that reaction, as far as this thin cell and short search let it go", "the search could add or remove atoms at the chemical potentials given, as if from a reservoir, and the interface energy includes what that gained; had the two crystals been their only source, with pure elements left over, the same cells would give 0.86 J/m², or less if those elements reacted in turn"]}, "run_times": ["structure search with the learned potential PET-MAD, 6 runs (78 to 159 atoms): 389 to 665 s each on 16 vCPUs (AMD EPYC, Intel Xeon).", "r²SCAN relaxation in our DFT code, 2 runs (78 to 159 atoms): 160 to 439 s each on 16 vCPUs (Intel Xeon).", "r²SCAN single point in our DFT code (78 atoms): 135 s on 16 vCPUs (AMD EPYC).", "r²SCAN single point in our DFT code (159 atoms): 362 s on 16 vCPUs (Intel Xeon)."]}